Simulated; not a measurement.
{"formula": "Y2MgCo9", "space_group": "R3m", "property": "electric field gradients and quadrupole couplings", "method": {"name": "r²SCAN", "program": "dft", "known_error": "In our tests on 74 crystals, none a known magnet or with a U, 83 quadrupole couplings lay typically 10% from the measured ones, but small ones can be far off, and in four salts with nearly degenerate d orbitals Fe's Mössbauer splittings were mostly 1.6 to 3 times too large."}, "notes": ["The gradients are for atoms at rest. Vzz is the tensor's principal value of largest size. A coupling is the size of eQVzz/h, for the isotope's tabulated quadrupole moment Q (Stone, IAEA, INDC(NDS)-0833, 2021). A site's number counts its element's sites in the structure's order.", "The remaining notes are on the crystal's structure and ground state.", "r²SCAN puts the magnetic metals Cr, Fe and Co too low in energy beside many of their compounds, so one that has been made can seem unstable, most of all where that element is among its competing phases.", "r²SCAN can give a metal moments that are too large, or that the real one lacks, and can choose the wrong order."], "caution": "Some of these results are doubtful; see the notes after them.", "values": {"sites": {"Y1": {"Vzz_1e21_V_per_m2": 1.26, "asymmetry": 0.2}, "Y2": {"Vzz_1e21_V_per_m2": 7.66, "asymmetry": 0.13}, "Mg": {"Vzz_1e21_V_per_m2": 0.15, "asymmetry": 0.99, "isotope": "25Mg", "quadrupole_coupling_size_MHz": 0.698, "highest_NQR_line_MHz": 0.185}, "Co1": {"Vzz_1e21_V_per_m2": 3.06, "asymmetry": 0.87, "Vzz_axis": "at right angles to c", "isotope": "59Co", "quadrupole_coupling_size_MHz": 31.1, "highest_NQR_line_MHz": 6.12}, "Co2": {"Vzz_1e21_V_per_m2": -1.03, "asymmetry": 0.09, "Vzz_axis": "at 90° to its shortest bond (to Co)", "isotope": "59Co", "quadrupole_coupling_size_MHz": 10.4, "highest_NQR_line_MHz": 2.23}, "Co3": {"Vzz_1e21_V_per_m2": -3.32, "asymmetry": 0.88, "Vzz_axis": "at 46° to its shortest bond (to Co)", "isotope": "59Co", "quadrupole_coupling_size_MHz": 33.7, "highest_NQR_line_MHz": 6.62}, "Co4": {"Vzz_1e21_V_per_m2": 5.13, "asymmetry": 0.77, "isotope": "59Co", "quadrupole_coupling_size_MHz": 52.1, "highest_NQR_line_MHz": 10.5}, "Co5": {"Vzz_1e21_V_per_m2": 4.09, "asymmetry": 0.8, "Vzz_axis": "at right angles to c", "isotope": "59Co", "quadrupole_coupling_size_MHz": 41.5, "highest_NQR_line_MHz": 8.3}}}, "structure": {"cell": {"a": 4.987, "c": 23.626}, "sites": [["Y", "3a", 0, 0, 0], ["Y", "3a", 0, 0, 0.1479], ["Mg", "3a", 0, 0, 0.2867], ["Co", "3a", 0, 0, 0.4766], ["Co", "3a", 0, 0, 0.6458], ["Co", "3a", 0, 0, 0.8124], ["Co", "9b", 0.1655, 0.8345, 0.5606], ["Co", "9b", 0.1668, 0.8332, 0.3958]], "relaxed_in": "r²SCAN", "starting_structure": "a guess, made by putting other elements into another crystal's structure, and relaxing or resizing it with learned potentials"}, "ground_state": {"method": "r²SCAN", "program": "dft", "energy_above_hull_meV_per_atom": 15, "magnetic_order": "ferromagnetic"}, "notes_on_the_results": {"notes": ["By Löwdin's projections, Co3's d orbitals hold 7.76 electrons, and dxy + dx²−y² − (dxz + dyz)/2 − dz² is +0.06, with z along the axis of Vzz; Co4's d orbitals hold 7.77 electrons, and dxy + dx²−y² − (dxz + dyz)/2 − dz² is +0.03, with z along the axis of Vzz; Co5's d orbitals hold 7.79 electrons, and dxy + dx²−y² − (dxz + dyz)/2 − dz² is −0.02, with z along the axis of Vzz. These counts move charge from anions to cations, so they compare only between sites with like neighbours, and to about 0.03 electron. A positive imbalance makes Vzz more positive, but uneven p orbitals, which aren't counted, often outweigh it.", "At Y1, Y2 and Mg, a coarser mesh of k-points may change the gradient by up to a quarter, or by 0.04 × 10²¹ V/m² where it is small.", "The gradients are those of the magnetic state, whose order, uneven filling of the orbitals or slight distortion can give a site a gradient or an asymmetry that the structure's symmetry forbids. Where it makes a site's atoms differ, the largest is given. Vzz runs from −4.91 to +5.13 at Co4 and from −4.09 to +4.09 at Co5. An NQR line leaves out the hyperfine field of that order, which would split it.", "Where the asymmetry is near 1, Vzz's sign and axis say little.", "The remaining notes are on the crystal's structure and ground state.", "In its magnetic order, a distortion strains the crystal by up to 1.6% and shifts atoms by up to 0.04 Å, which is averaged out in the structure that is given.", "The search for the ground state has two passes, and its times and messages cover both. That descent is used where it ends clearly lower. The competing phases had no such descent, so a magnetic one may have a lower state too, which would raise the crystal against it.", "The filling of the orbitals can lower the symmetry, and so split sites and k-points that would be equivalent. The space group, polarity and names of k-points here are those of the structure with any slight distortion averaged out. To within 0.01 Å, the relaxed atoms themselves have the space group Cm."]}, "run_times": {"this_property": ["r²SCAN single point with electric field gradients (12 atoms, 1,183 k-points, spin-polarised): 5.3 min on 16 vCPUs (Intel Xeon).", "r²SCAN single point with electric field gradients (12 atoms, 500 k-points, spin-polarised): 8.2 min on 4 vCPUs (Intel Xeon).", "r²SCAN single point (12 atoms, 500 k-points, spin-polarised): 10 min on 4 vCPUs (Intel Xeon).", "Together these used 2.6 vCPU-hours."]}}